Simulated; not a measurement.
{"formula": "Zn2TiON2", "space_group": "Cmc2_1", "property": "electric field gradients and quadrupole couplings", "method": {"name": "r²SCAN", "program": "dft", "known_error": "In our tests on 74 crystals, 83 quadrupole couplings of various elements lay typically 10% from the measured ones, and within 25% four times in five, though small ones can be far off."}, "notes": ["The gradients are for atoms at rest. Vzz is the tensor's principal value of largest size. A coupling is the size of eQVzz/h, for the isotope's tabulated quadrupole moment Q (Stone, IAEA, INDC(NDS)-0833, 2021).", "The remaining notes are on the crystal's structure and ground state.", "The gap in r²SCAN is typically 20 to 30% too narrow, by our tests."], "structure": {"cell": {"a": 9.656, "b": 5.635, "c": 5.343}, "sites": [["Zn", "8b", 0.1786, 0.1464, 0], ["Ti", "4a", 0, 0.3331, 0.4812], ["O", "4a", 0, 0.3497, 0.8424], ["N", "8b", 0.1566, 0.1797, 0.3675]], "relaxed_in": "r²SCAN", "starting_structure": "a calculated one, made by putting other elements into a structure from the Materials Project or the Crystallography Open Database and relaxing it with the learned potential PET-OMat"}, "values": {"sites": {"Zn": {"Vzz_1e21_V_per_m2": 10.7, "asymmetry": 0.06, "isotope": "67Zn", "quadrupole_coupling_size_MHz": 31.5, "highest_NQR_line_MHz": 9.45}, "Ti": {"Vzz_1e21_V_per_m2": -3.56, "asymmetry": 0.62, "isotope": "49Ti", "quadrupole_coupling_size_MHz": 21.2, "highest_NQR_line_MHz": 4.37}, "O": {"Vzz_1e21_V_per_m2": 0.96, "asymmetry": 0.19, "isotope": "17O", "quadrupole_coupling_size_MHz": 0.595, "highest_NQR_line_MHz": 0.177}, "N": {"Vzz_1e21_V_per_m2": -2.33, "asymmetry": 0.26, "Vzz_axis": "towards a neighbouring Ti", "isotope": "14N", "quadrupole_coupling_size_MHz": 1.15, "highest_NQR_line_MHz": 0.939}}}, "ground_state": {"method": "r²SCAN", "program": "dft", "energy_above_hull_meV_per_atom": 18, "magnetic_order": "none"}, "notes_on_the_results": {"notes": ["By Löwdin's projections, N's p orbital along the axis of Vzz holds 1.52 electrons, and the two across it 1.55 each on average. These counts move charge from anions to cations, so they compare only between sites with like neighbours, and to about 0.03 electron. In our tests an imbalance of under 0.2 electron followed the gradient poorly."]}, "run_times": {"this_property": ["r²SCAN single point with electric field gradients (12 atoms, 256 k-points): 21 s on 4 vCPUs (AMD EPYC).", "r²SCAN single point (12 atoms, 256 k-points): 26 s on 4 vCPUs (AMD EPYC).", "Together these used 3.1 vCPU-minutes."]}}